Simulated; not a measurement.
{"material": "amorphous SiO₂/largely crystalline HfO₂ with an oxide layer of 75% Na and 25% Ga", "family": "dipole layers between amorphous silica and largely crystalline hafnia", "design": {"dopant": "Ga", "codopant": "Na", "share": 75}, "added_cations_1e14_per_cm2": {"Ga": 1.81, "Na": 5.44}, "method": "Learned potentials made this structure. NEP89 quenched the two films, and PET-MAD relaxed them, and then, with every mass set to 25 u, melted the middle of the stack at 5000 K, held it at 3200 K for 4.5 ps, cooled it to 1400 K in 9 ps and then to 100 K, and relaxed it. r²SCAN at 500 eV (PAW, Γ point, dipole correction) then relaxed it for up to 12 steps, towards 0.12 eV/Å. Atoms tagged 0 stayed where the potentials put them, and those tagged 2 moved as one body. The undoped stacks' and crystalline oxides' values were calculated beforehand in the DFT code, with the same PAW files. A threshold shift is the vacuum step of a blank, which is the same stack with a layer of HfO₂, less this stack's.", "check_against_measurements": "This method missed its check: for six elements, differences between mean shifts were 0.32 V off, where 0.25 was allowed and predicting no change gives 0.44. That supports a large change's direction, and not its size. The other quantities are unchecked. No measured shift was compared for Ga. No measured shift was compared for Na.", "limits": "There is no silicon channel, gate metal or fixed charge, and the layer was put at the interface by hand. The potentials have no explicit long-range electrostatics. PET-MAD's energies favour large dipoles more than r²SCAN's do, so it probably exaggerates differences between layers. The slab's free faces can set its gap. The melt's height is fixed by an assumed volume for each oxide, which the added thickness mostly repeats.", "note": "This is one small glass. Its step scatters from glass to glass by 0.6 to 1.2 V, depending on the layer, so only the mean of many is a prediction. A state's shares are as the DFT code divides it among the atoms, and another division would give other shares.", "zero_of_the_shifts": "The blank only adds HfO₂ to HfO₂, which should shift nothing, yet its vacuum step lies 0.26 ± 0.05 V from that of the stack with no layer, for an unknown cause. So the zero of these shifts is unsure by about that much, and those from the blank were mostly more negative than the measured ones.", "threshold_shift_of_all_cells_V": {"mean": -1.174, "standard_error": 0.081, "cells": 125, "mean_from_the_stack_with_no_layer": -0.91}, "r2SCAN": {"vacuum_step_hafnia_less_silica_eV": 1.138, "slab_gap_eV": 3.29, "highest_filled_state_shares": {"Si": 0.0, "O": 0.96, "Hf": 0.04, "Na": 0.0, "Ga": 0.0}, "lowest_empty_state_shares": {"Si": 0.24, "O": 0.73, "Hf": 0.0, "Na": 0.03, "Ga": 0.0}, "threshold_shift_V": -2.99, "largest_force_left_eV_per_angstrom": 0.101, "dopants": {"Ga": {"effective_coordination_number": 3.92, "oxygen_bond_angstrom": 1.843, "share_of_its_oxygens_on_Si": 0.12, "share_of_its_oxygens_on_Hf": 0.88}, "Na": {"effective_coordination_number": 5.23, "oxygen_bond_angstrom": 2.407, "share_of_its_oxygens_on_Si": 0.5, "share_of_its_oxygens_on_Hf": 0.67}}, "Si_O_Si_bridges": 44, "oxygens_on_one_Si": 8, "O_O_bonds": 0}, "structure_from_the_learned_potentials": {"cell_angstrom": [10.5, 10.5, 28.0], "elements": "Si Si Si O O O O O Si O O O O O O O O O Si O Si O O O Si O O O O O Si O Si O O Si Si O Si Si Si O O O Si O O O Si O O Si O Si Si O O O O O O O O Si O O O Si Si O Si Si Hf O O Hf Hf O Hf O O O O O O Hf O Hf O Hf Hf O O Hf Hf O O O O Hf O O Hf O O O O Hf Hf Hf O Hf O O O O O Hf O O O O O Hf O Hf Hf O Hf O O O Hf O Hf O O O O O Hf O O O O O Na O Na O Na O Ga Na O Ga Na Na", "tags": "10100011001001011011010010101011010110001111011001101101000110010101100012212221222112122222121212221112112111221111212111212122111122222121112111111111111111", "positions_angstrom": [[4.769, 8.207, 11.477], [5.356, 6.507, 5.869], [5.444, 1.859, 9.226], [4.18, 5.397, 5.708], [1.628, 4.806, 5.636], [1.114, 8.47, 7.803], [4.888, 3.075, 10.096], [5.577, 5.438, 14.755], [8.049, 5.33, 6.081], [6.78, 2.412, 8.534], [2.83, 3.405, 11.648], [6.089, 2.103, 6.017], [2.906, 4.525, 7.932], [10.197, 7.527, 14.614], [0.042, 10.028, 6.004], [8.041, 4.993, 14.664], [5.028, 6.98, 12.487], [6.75, 5.894, 5.276], [2.753, 5.625, 9.148], [5.515, 9.459, 12.177], [1.043, 8.726, 6.211], [5.295, 8.044, 9.901], [2.514, 9.02, 5.652], [9.442, 9.755, 8.337], [0.613, 1.705, 9.526], [4.476, 9.098, 7.555], [3.213, 8.674, 11.294], [7.927, 3.803, 6.589], [1.055, 9.843, 12.481], [8.487, 1.21, 6.786], [6.739, 4.581, 15.579], [2.132, 1.292, 10.144], [0.017, 8.71, 8.961], [10.42, 4.345, 12.083], [3.513, 2.834, 5.995], [2.496, 1.84, 11.667], [10.452, 0.525, 12.164], [0.571, 7.324, 5.55], [4.574, 1.642, 6.368], [4.758, 7.742, 8.389], [4.208, 4.085, 11.131], [10.168, 0.878, 10.57], [5.572, 0.655, 10.289], [3.806, 1.039, 12.248], [0.358, 5.767, 5.99], [0.542, 3.259, 9.699], [0.964, 8.95, 10.215], [5.62, 6.753, 7.452], [9.351, 6.058, 8.515], [1.355, 5.626, 9.966], [9.239, 5.028, 9.752], [4.083, 9.208, 5.974], [3.888, 5.4, 10.296], [0.151, 4.601, 10.552], [9.804, 0.37, 7.208], [9.581, 7.459, 9.267], [4.896, 7.964, 5.25], [0.142, 5.61, 7.61], [4.504, 1.344, 7.973], [6.535, 2.96, 15.488], [5.085, 4.4, 12.447], [0.369, 1.413, 7.913], [4.37, 0.25, 5.551], [4.69, 5.687, 13.448], [9.456, 5.36, 5.254], [1.33, 7.215, 12.429], [3.315, 7.041, 8.556], [1.616, 8.55, 11.667], [5.452, 0.562, 11.948], [8.207, 6.273, 7.401], [3.06, 4.377, 6.309], [7.349, 2.369, 6.998], [4.92, 8.231, 18.781], [9.941, 5.327, 22.694], [6.444, 8.134, 22.749], [8.076, 0.016, 18.643], [1.194, 9.285, 22.318], [9.943, 0.077, 22.695], [8.192, 4.034, 22.323], [4.528, 2.994, 17.278], [1.193, 7.815, 20.928], [1.191, 5.29, 20.736], [2.942, 5.327, 22.69], [0.51, 5.075, 15.024], [2.309, 1.459, 18.772], [2.943, 1.451, 21.22], [1.114, 1.741, 12.608], [8.195, 9.284, 22.323], [6.44, 2.884, 22.75], [6.442, 1.448, 21.225], [1.192, 4.035, 22.318], [8.19, 2.563, 20.936], [6.54, 1.392, 18.992], [2.944, 6.701, 21.22], [8.201, 5.775, 18.444], [4.701, 0.04, 20.737], [9.929, 1.279, 19.041], [2.944, 8.137, 22.745], [4.698, 5.291, 20.738], [4.693, 4.035, 22.32], [9.757, 9.295, 18.323], [3.142, 6.685, 19.121], [1.441, 6.005, 18.384], [8.193, 7.814, 20.934], [1.147, 10.011, 16.634], [9.126, 4.122, 18.065], [8.192, 5.288, 20.74], [1.656, 6.872, 14.409], [10.081, 8.63, 16.39], [3.087, 9.173, 16.521], [4.695, 7.815, 20.932], [9.94, 1.449, 21.222], [6.516, 9.344, 18.27], [8.156, 1.334, 16.972], [2.676, 8.563, 14.641], [6.359, 6.761, 19.13], [8.192, 0.038, 20.74], [5.828, 1.538, 17.004], [6.442, 5.325, 22.697], [2.122, 4.329, 17.728], [2.494, 2.51, 14.944], [9.296, 2.446, 14.44], [1.191, 0.04, 20.736], [7.99, 0.894, 14.644], [9.946, 8.136, 22.746], [2.628, 2.488, 17.052], [4.696, 9.285, 22.32], [1.19, 2.564, 20.928], [1.16, 10.354, 18.682], [4.604, 7.936, 16.884], [6.237, 0.334, 15.441], [10.05, 6.498, 19.112], [6.444, 6.698, 21.224], [4.693, 2.565, 20.93], [9.942, 6.7, 21.221], [6.443, 0.075, 22.698], [2.944, 0.077, 22.688], [0.504, 2.466, 16.489], [2.941, 2.887, 22.744], [8.756, 9.731, 15.489], [0.619, 3.151, 14.557], [2.908, 9.238, 18.596], [9.943, 2.886, 22.747], [1.42, 7.254, 16.728], [8.841, 6.927, 16.802], [6.438, 1.389, 12.858], [4.733, 2.562, 14.159], [3.868, 0.527, 16.551], [4.724, 4.876, 18.478], [3.164, 5.64, 13.881], [3.087, 9.979, 9.224], [6.774, 5.108, 17.086], [9.541, 2.467, 17.592], [2.484, 0.29, 14.174], [9.111, 0.337, 12.931], [9.39, 5.991, 15.265], [8.296, 3.745, 12.743], [6.644, 8.584, 15.97]]}, "structure_after_r2SCAN": {"cell_angstrom": [10.5, 10.5, 28.0], "elements": "Si Si Si O O O O O Si O O O O O O O O O Si O Si O O O Si O O O O O Si O Si O O Si Si O Si Si Si O O O Si O O O Si O O Si O Si Si O O O O O O O O Si O O O Si Si O Si Si Hf O O Hf Hf O Hf O O O O O O Hf O Hf O Hf Hf O O Hf Hf O O O O Hf O O Hf O O O O Hf Hf Hf O Hf O O O O O Hf O O O O O Hf O Hf Hf O Hf O O O Hf O Hf O O O O O Hf O O O O O Na O Na O Na O Ga Na O Ga Na Na", "tags": "10100011001001011011010010101011010110001111011001101101000110010101100012212221222112122222121212221112112111221111212111212122111122222121112111111111111111", "positions_angstrom": [[4.782, 8.295, 11.453], [5.356, 6.507, 5.869], [5.439, 1.867, 9.224], [4.18, 5.397, 5.708], [1.628, 4.806, 5.636], [1.114, 8.47, 7.803], [4.964, 3.098, 10.115], [5.483, 5.629, 14.733], [8.049, 5.33, 6.081], [6.78, 2.412, 8.534], [2.822, 3.453, 11.518], [6.089, 2.103, 6.017], [2.906, 4.525, 7.932], [10.213, 7.912, 14.375], [0.042, 10.028, 6.004], [7.966, 5.382, 14.347], [5.045, 7.043, 12.411], [6.75, 5.894, 5.276], [2.786, 5.629, 9.146], [5.549, 9.53, 12.162], [1.043, 8.726, 6.211], [5.314, 8.078, 9.876], [2.514, 9.02, 5.652], [9.442, 9.755, 8.337], [0.629, 1.741, 9.495], [4.476, 9.098, 7.555], [3.237, 8.78, 11.229], [7.927, 3.803, 6.589], [1.033, 9.965, 12.39], [8.487, 1.21, 6.786], [6.782, 4.804, 15.338], [2.143, 1.331, 10.074], [0.017, 8.71, 8.961], [10.528, 4.417, 12.06], [3.513, 2.834, 5.995], [2.505, 1.885, 11.6], [10.414, 0.617, 12.068], [0.571, 7.324, 5.55], [4.574, 1.642, 6.368], [4.758, 7.742, 8.389], [4.239, 4.113, 11.119], [10.124, 0.935, 10.475], [5.492, 0.61, 10.211], [3.801, 1.091, 12.181], [0.358, 5.767, 5.99], [0.551, 3.3, 9.653], [0.986, 9.035, 10.159], [5.62, 6.753, 7.452], [9.351, 6.058, 8.515], [1.384, 5.658, 9.932], [9.257, 5.044, 9.768], [4.083, 9.208, 5.974], [3.95, 5.414, 10.248], [0.208, 4.638, 10.514], [9.804, 0.37, 7.208], [9.587, 7.456, 9.263], [4.896, 7.964, 5.25], [0.142, 5.61, 7.61], [4.504, 1.344, 7.973], [6.644, 3.198, 15.107], [5.059, 4.472, 12.45], [0.369, 1.413, 7.913], [4.37, 0.25, 5.551], [4.629, 5.796, 13.399], [9.456, 5.36, 5.254], [1.291, 7.303, 12.28], [3.315, 7.041, 8.556], [1.639, 8.669, 11.621], [5.438, 0.622, 11.882], [8.207, 6.273, 7.401], [3.06, 4.377, 6.309], [7.349, 2.369, 6.998], [5.02, 8.712, 18.384], [10.04, 5.846, 22.276], [6.543, 8.653, 22.332], [8.206, 0.488, 18.241], [1.294, 9.804, 21.901], [10.042, 0.596, 22.277], [8.291, 4.554, 21.905], [4.609, 3.354, 16.804], [1.292, 8.334, 20.51], [1.29, 5.81, 20.318], [3.041, 5.846, 22.272], [0.407, 5.422, 14.784], [2.405, 1.927, 18.329], [3.042, 1.97, 20.802], [1.074, 1.839, 12.439], [8.294, 9.803, 21.905], [6.539, 3.404, 22.332], [6.541, 1.967, 20.807], [1.291, 4.554, 21.9], [8.289, 3.083, 20.519], [6.657, 1.9, 18.638], [3.043, 7.22, 20.802], [8.302, 6.155, 18.119], [4.8, 0.56, 20.319], [10.03, 1.762, 18.636], [3.043, 8.656, 22.327], [4.797, 5.81, 20.32], [4.792, 4.554, 21.902], [9.863, 9.747, 18.084], [3.183, 7.122, 18.714], [1.489, 6.333, 18.091], [8.292, 8.333, 20.516], [1.197, 10.324, 16.26], [9.507, 4.664, 17.676], [8.291, 5.807, 20.322], [1.655, 7.131, 14.302], [10.104, 8.961, 16.198], [3.168, 9.522, 16.13], [4.794, 8.334, 20.514], [10.04, 1.968, 20.805], [6.513, 9.952, 17.844], [8.251, 1.837, 16.63], [2.707, 8.829, 14.292], [6.477, 7.274, 18.697], [8.291, 0.558, 20.322], [5.842, 1.842, 16.739], [6.541, 5.844, 22.279], [2.242, 4.744, 17.3], [2.499, 2.938, 14.478], [9.306, 2.788, 14.048], [1.29, 0.559, 20.318], [8.017, 1.262, 14.47], [10.045, 8.656, 22.328], [2.673, 2.931, 16.581], [4.795, 9.804, 21.903], [1.29, 3.083, 20.511], [1.283, 10.815, 18.29], [4.7, 8.329, 16.505], [6.27, 0.636, 15.184], [10.107, 7.03, 18.701], [6.543, 7.218, 20.806], [4.792, 3.085, 20.513], [10.041, 7.219, 20.804], [6.542, 0.594, 22.281], [3.043, 0.597, 22.271], [0.581, 2.779, 16.052], [3.04, 3.406, 22.326], [8.777, 10.128, 15.435], [0.599, 3.567, 14.089], [3.026, 9.694, 18.2], [10.042, 3.406, 22.33], [1.457, 7.597, 16.427], [8.722, 7.336, 16.458], [6.451, 1.569, 12.611], [4.741, 2.53, 14.039], [3.829, 0.914, 16.072], [4.775, 5.29, 18.047], [3.088, 5.815, 13.746], [3.174, 10.049, 9.242], [6.943, 5.214, 16.879], [9.681, 2.956, 17.204], [2.044, 0.647, 14.212], [9.089, 0.443, 12.852], [9.319, 6.386, 14.951], [8.149, 4.007, 12.515], [6.745, 8.897, 15.631]]}, "run_times": ["melt and quench of 2 cells with the learned potential PET-MAD, 64 runs (158 atoms): 2,685 to 6,241 s each on 4 vCPUs (AMD EPYC, Intel Xeon).", "r²SCAN relaxation, 125 runs (158 atoms): 138 to 780 s each on 16 vCPUs (AMD EPYC, Intel Xeon).", "HSE06 single point, 4 runs (158 atoms): 514 to 1,085 s each on 16 vCPUs (AMD EPYC, Intel Xeon)."]}